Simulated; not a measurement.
{"formula": "GaNbS2", "space_group": "P-6m2", "property": "optical response and colour of a metal", "method": {"name": "r²SCAN", "program": "dft", "known_error": "In our tests on 21 metals, its reflectance near 633 nm missed the measured one by 4 percentage points in the median, but by 19 to 28 in copper, TiN and AuAl₂, and in an earlier test by 38 in VN."}, "notes": ["The spectrum is that of independent particles, without local fields or spin–orbit coupling. The free electrons' damping isn't calculated, but taken as 0.1 eV. The transitions between bands are smeared by 0.1 eV, and their lifetimes, which would smooth peaks and dips, are left out.", "A reflectance is a flat surface's at normal incidence, and the colour is that of its mirror reflection in daylight. They and ε are means over polarisations. The film is free-standing and has that mean ε, and the sunlight is AM1.5G. The sphere is far smaller than the wavelength, and a value for a range is a mean over photon energy. The dip is the lowest clear local minimum from 390 to 750 nm, and its place is only rough.", "The lowest plasmon is taken as the first energy at which ε₁ rises through zero with an ε₂ under 2, or under 5 if that zero is sharp. The strongest peak of energy loss can lie far higher. Over 8 eV ε₁ often grazes zero, so the plasmon can be many eV wide, and another zero could have counted. Its energy hasn't been tested against measurement."], "structure": {"cell": {"a": 3.348, "c": 7.627}, "sites": [["Ga", "1a", 0, 0, 0], ["Nb", "1b", 0, 0, 0.5], ["S", "2h", "1/3", "2/3", 0.2934]], "relaxed_in": "r²SCAN", "starting_structure": "a calculated one from the Alexandria database"}, "values": {"unscreened_plasma_energy_of_free_electrons_eV": 2.12, "polarisation_of_plasmon_and_onset": "none, as they are those of the mean ε", "lowest_plasmon_eV": 20.35, "interband_onset_eV": 0.54, "reflectance_percent": {"450 nm": 45, "550 nm": 46, "633 nm": 45, "650 nm": 45}, "permittivity_at_633_nm": {"ε1": 17, "ε2": 15}, "dip_in_reflectance": {"wavelength_nm": 410, "reflectance_percent": 37}, "interband_ε2": {"0.5 eV": 0.53, "0.75 eV": 5.7, "1 eV": 11, "1.25 eV": 7.4, "1.5 eV": 6.2, "2 eV": 15, "3 eV": 9.5, "5 eV": 15}, "colour_CIELAB": {"L*": 74, "a*": -3, "b*": 1, "C*": 3}, "sunlight_absorbed_by_an_opaque_piece_percent": 58, "daylight_through_a_10_nm_film_percent": 24, "width_of_hyperbolic_range_eV": 0.0, "absorption_of_a_small_sphere_in_water_um2_per_um3": {"400 to 700 nm": 9.6, "700 to 1350 nm": 2.5}, "mean_interband_ε2_from_800_to_2500_nm": 6.7}, "ground_state": {"method": "r²SCAN", "program": "dft", "energy_above_hull_meV_per_atom": 133, "magnetic_order": "none"}, "notes_on_the_results": {"notes": ["The mean ε₁ first rises through zero at 0.44 eV, but with an ε₂ of 5.0 that is too damped to count as a plasmon. The lowest zero that is sharp, or has little loss, is the plasmon at 20.35 eV. By axis, the lowest plasmons are: none under 8 eV (a zero at 0.43 eV is too damped) across c and 0.48 eV along c.", "Up to 8 eV, the mean ε₂ of the transitions between bands has local peaks of 11 at 1.0 eV, 19 at 2.4 eV, 18 at 3.7 eV and 16 at 4.6 eV. It first reaches 1 at 0.54 eV. A clear window, in which it stays under 1 just above the plasmon, is looked for only where the plasmon lies under 5 eV.", "At 633 nm, depending on the polarisation, it reflects 48% across c and 39% along c, a contrast of 9 points.", "Between 0.5 and 5 eV, a small sphere of it in water absorbs with its most prominent peak at 4.02 eV, where its cross-section for each volume is 28 μm² per μm³ and ε is 2.9 + 9.8i for the polarisation that absorbs most. The sphere's plasmon needs ε₁ near −3.5 and a small ε₂.", "From 4.91 eV to 5.57 eV, ε₁ is negative for one polarisation and positive for another, and that is the widest of several such stretches. But to count as hyperbolic it has to be larger in size than ε₂ in both, and no such range is 0.05 eV wide. Within that stretch it comes nearest at 5.40 eV, where ε is −2.7 + 10i across c and 4.7 + 18i along c."]}, "run_times": {"this_property": ["r²SCAN single point with independent-particle optics (4 atoms, 1,014 k-points, 48 bands, k·p interpolation between the k-points): 34 s on 4 vCPUs (Intel Xeon)."]}}